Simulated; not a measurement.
{"formula": "Rh2Pt", "space_group": "Immm", "property": "Bader charges", "method": {"name": "r²SCAN, with Bader's analysis of the density", "program": "our DFT code", "known_error": "In our tests on over 100 crystals, our DFT code's and VASP's mean charges of an element differed by 0.01 e in the median, and by about 0.3 e at most, in perchlorates, where our DFT code's match a calculation with all the electrons."}, "notes": ["A Bader charge is not an oxidation state: in a salt it's usually smaller, and in an alloy it also counts how the atoms share the space.", "Our own script averages the atoms' charges, and gives any maximum of the density on a bond between two like atoms of a non-metal or metalloid to those atoms.", "Electrons between the atoms, as in an electride, count as an atom's unless the density has a maximum there.", "The values leave out spin–orbit coupling."], "values": {"mean_charges_e": {"Rh": 0.12, "Pt": -0.25}, "mean_basin_volumes_Å3": {"Rh": 13.6, "Pt": 15.6}}, "structure": {"cell": {"a": 2.72, "b": 3.844, "c": 8.168}, "sites": [["Rh", "4i", 0, 0, 0.3315], ["Pt", "2a", 0, 0, 0]], "relaxed_in": "r²SCAN", "starting_structure": "a calculated one from the Alexandria database"}, "ground_state": {"method": "r²SCAN", "program": "our DFT code", "energy_above_hull_meV_per_atom": 2, "magnetic_order": "none"}, "run_times": {"this_property": ["Our DFT code, r²SCAN single point with Bader charges (3 atoms, 4,608 k-points): 16 s on 4 vCPUs (AMD EPYC)."]}}